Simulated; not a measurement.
{"formula": "KBe2PH2", "space_group": "Cmcm", "property": "spin–orbit splittings at the band edges", "method": {"name": "r²SCAN with spin–orbit coupling", "program": "dft", "known_error": "In our tests on 11 semiconductors with no atom heavier than tellurium, r²SCAN's split-off energies were typically 5% under the measured ones (in Carrier and Wei, arXiv:cond-mat/0403409), while its gaps are usually too narrow, and its spin splittings have had only one test against measurement (Sakano et al., arXiv:1205.3005)."}, "notes": ["The bands, and so the gap, were made self-consistent with spin–orbit coupling, with no atom moved.", "The crystal has an inversion, which with time reversal keeps every level twofold, so no band's spins are split.", "Coordinates of k are in the reciprocal axes of the conventional cell.", "The remaining notes are on the crystal's structure and ground state.", "The gap in r²SCAN is typically 20 to 30% too narrow, by our tests."], "values": {"r²SCAN_gap_without_the_coupling_eV": 2.92, "r²SCAN_gap_with_the_coupling_eV": 2.92, "valence_top_at": "Γ", "conduction_bottom_at": "zone-boundary point k = (0, 1, 0)", "valence_spin_splitting_meV": 0, "valence_spin_splitting_coefficient_α_eV_Å": 0, "conduction_spin_splitting_meV": 0, "conduction_spin_splitting_coefficient_α_eV_Å": 0}, "structure": {"cell": {"a": 6.917, "b": 11.982, "c": 4.342}, "sites": [["K", "4c", 0, 0.1767, 0.25], ["Be", "8e", 0.3349, 0, 0], ["P", "4c", 0, 0.6238, 0.25], ["H", "8g", 0.2057, 0.9532, 0.25]], "relaxed_in": "r²SCAN", "starting_structure": "a calculated one from the Alexandria database"}, "ground_state": {"method": "r²SCAN", "program": "dft", "energy_above_hull_meV_per_atom": 0, "magnetic_order": "none"}, "notes_on_the_results": {"notes": ["Without the coupling, neither edge is a threefold level that lies clear of the other bands, so no split-off energy is given."]}, "run_times": {"this_property": ["r²SCAN+SOC single point with band energies (12 atoms, 48 k-points, with a search for the band edges over many further k-points): 6 s on 16 vCPUs (AMD EPYC)."]}}